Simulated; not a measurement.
{"formula": "CePd2Si2", "space_group": "I4/mmm", "property": "dilute substitutional solute", "of": {"solute": "As"}, "method": {"name": "r²SCAN supercell, relaxed in a fixed cell and corrected for its strain", "program": "dft", "known_error": "In pure non-magnetic metals, plain r²SCAN missed 22 measured heats of solution by 0.13 eV on average and up to 0.5, 32 changes of volume by 0.6 Å³ and up to 3.8, with transition metals' the worst, and 18 bindings with a vacancy by 0.07 eV and up to 0.2, and all three heats at saturation were 0.3 to 0.7 eV too high; no compound was checked; no magnet was checked in this functional."}, "notes": ["One atom of As took the place of one of Si or Pd or Ce in an antiferromagnetic supercell of 60 atoms that repeats every 9.9 Å, and the atoms were relaxed in the fixed cell. Each of three unlike sites was calculated.", "The remaining notes are on the crystal's structure and ground state.", "r²SCAN leaves the 4f electron of trivalent Ce at the Fermi level, which can make an insulator a metal. A partly filled 4f shell has several states in r²SCAN, and a calculation can end in one that is up to 0.1 eV per atom above the lowest.", "r²SCAN can give a metal moments that are too large, or that the real one lacks, and can choose the wrong order."], "caution": "Some of these results are doubtful; see the notes after them.", "structure": {"cell": {"a": 4.232, "c": 9.909}, "sites": [["Ce", "2a", 0, 0, 0], ["Pd", "4d", 0, 0.5, 0.25], ["Si", "4e", 0, 0, 0.3809]], "relaxed_in": "r²SCAN", "starting_structure": "a calculated one from the Materials Project"}, "values": {"replaces": "Si", "heat_of_solution_from_its_element_eV": -1.35, "chemical_potential_of_the_replaced_atom_for_that_heat_from_its_element_eV": -1.08, "heat_of_solution_at_saturation_eV": 0.57, "change_of_volume_Å3_per_solute_atom": 3.7}, "ground_state": {"method": "r²SCAN", "program": "dft", "energy_above_hull_meV_per_atom": 0, "magnetic_order": "antiferromagnetic"}, "notes_on_the_results": {"notes": ["Those differ slightly, which adds to the error of any difference between the runs, and can by itself fail a check.", "Its heat of solution on Si is −1.35 eV, counted from black As (space group Cmce, not its usual form), so dissolving it gives off heat. That is for the growth of the host that favours the solute most, with a chemical potential, counted from the element at 0 K, of −1.08 eV for Si, in equilibrium with solid CePd₂Si from the Materials Project. The heat would be 0.31 eV on Pd and 1.64 eV on Ce, in the growth that favours each. So those differences needn't be site preferences. The As prefers the site of Si to that of Pd by 2.08 eV where the host is grown poorest in Si, and the site of Si to that of Pd by 0.83 eV where it is poorest in Pd or Ce. At saturation the heat on Si is 0.57 eV, with chemical potentials, counted from the elements at 0 K, of −0.91 eV for As and −0.06 eV for Si, in equilibrium with solid CeAs from the Materials Project and solid Pd₂Si from the Materials Project. The higher the heat at saturation, the less dissolves.", "With the As on Si, relaxing moves the nearest atoms: 1 Si by 0.15 Å outwards; 4 Pd by 0.09 Å outwards. The As ends 0.12 Å off the site, and as nearest neighbours has 1 Si at 2.39 Å and 4 Pd at 2.64 Å. By the cell's stress and the host's bulk modulus, each atom of As would swell the crystal by 3.7 Å³, or 21% of a mean atom's volume. The As has next to no moment.", "On Pd the As would change the volume by +3.6 Å³, and has 4 Si at 2.61 Å and 4 Pd at 3.01 Å. On Ce it would change the volume by −1.2 Å³, ends 0.94 Å off the site, and has 2 Si at 2.51 Å and 4 Pd at 2.87 Å.", "No site between the atoms was calculated. Each cell was relaxed again after the As had been pushed 0.3 Å off its place, so that no symmetry could hold it. That lowered the cell's energy by 0.78 eV for the lone As on Ce, and the results above are for that form. A lower form may still have been missed. Zero-point motion and the entropy of vibrations are left out.", "The remaining notes are on the crystal's structure and ground state.", "Learned potentials relaxed some other structures of this formula and put them higher, and DFT didn't calculate them, so one may still be lower."]}, "run_times": {"this_property": ["Choice of a supercell: 2 s on 16 vCPUs (AMD EPYC).", "r²SCAN single point, 6 runs (spin-polarised): from 19 s (10 atoms, 864 k-points) to 13 min (60 atoms, 144 k-points) on 16 vCPUs, summing to 30 min.", "r²SCAN relaxation in a fixed cell (60 atoms, 3×3×3 k-mesh, spin-polarised, 4 steps): 15 min on 16 vCPUs (Intel Xeon).", "r²SCAN single point (60 atoms, 144 k-points, spin-polarised): 34 min on 16 vCPUs (Intel Xeon).", "r²SCAN relaxation in a fixed cell, 9 runs (60 atoms, 3×3×3 k-mesh, spin-polarised): from 64 s (4 steps) to 12 min (7 steps) on 16 vCPUs (Intel Xeon), summing to 43 min.", "Together these used 33 vCPU-hours.", "Its runs, timed or not, include those on the perfect crystal, but not any shared ones behind its elements' energies and its competing phases."]}}